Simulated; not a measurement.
{"formula": "ScTiCo2", "space_group": "P4/mmm", "property": "relaxed structure and formation energy", "method": {"name": "r²SCAN", "program": "dft", "known_error": "On magnetic metals in our tests, it missed measured formation enthalpies by 0.08 eV per atom and volumes by 2% on average. Its competing phases and elements may have used any of our builds. Put on one zero, their energies agreed within 0.13 meV per atom in nine of ten, but about one magnetic run in fifty ended in another state."}, "notes": ["A learned potential took the relaxation's first steps, and DFT finished it. No distortion of lower symmetry was looked for, except any that an order of spins or orbitals brings, so the crystal may be unstable against one.", "The hull is built from a list of measured and predicted phases of these elements, in the same method. Most of those were relaxed by a learned potential and then loosely by DFT, which in a few left the potential's cell as it was.", "In our tests the cohesive energies of 22 transition metals missed by 0.4 eV per atom on average, and a compound carries its elements' errors in proportion.", "The states at the Fermi level are averaged over about 0.1 eV.", "The formation energy is relative to hcp Sc (ferromagnetic in r²SCAN, unlike the real metal; the moments lower that metal by about 40 meV per Sc atom), ω-Ti (lower in r²SCAN than its usual form) and ferromagnetic fcc Co (lower in r²SCAN than its usual form).", "r²SCAN puts the magnetic metals Cr, Fe and Co too low in energy beside many of their compounds, so one that has been made can seem unstable, most of all where that element is among its competing phases. In our tests, the formation energies of CoSb, Co₂P, Zr₂Co, HfCo₂, FeGe, FeSi and Cr₃Si lay about 0.1 to 0.2 eV per atom above measured ones, but those of Pt's alloys with Cr or Fe (CrPt₃, FePt, FePt₃ and Fe₃Pt) lay about as far below.", "r²SCAN can give a metal moments that are too large, or that the real one lacks, and can choose the wrong order."], "caution": "Some of these results are doubtful; see the notes after them.", "structure": {"cell": {"a": 3.047, "c": 6.197}, "sites": [["Sc", "1a", 0, 0, 0], ["Ti", "1b", 0, 0, 0.5], ["Co", "2h", 0.5, 0.5, 0.2728]], "relaxed_in": "r²SCAN", "before_relaxation": {"source": "a calculated one from the Open Quantum Materials Database", "space_group": "P4/mmm", "cell": {"a": 3.015, "c": 6.195}, "sites": [["Sc", "1a", 0, 0, 0], ["Ti", "1b", 0, 0, 0.5], ["Co", "2h", 0.5, 0.5, 0.2749]]}}, "values": {"formation_energy_eV_per_atom": -0.377, "energy_above_hull_meV_per_atom": 0, "cohesive_energy_eV_per_atom": 4.92, "band_gap_eV": 0.0, "states_at_fermi_level_per_eV_per_atom": 0.37, "unenhanced_sommerfeld_coefficient_mJ_per_K2_per_mol_of_atoms": 0.86, "density_g_per_cm3": 6.08, "volume_Å3_per_atom": 14.38, "magnetic_order": "ferromagnetic", "kind_of_order_is_decided_in_this_method": true, "net_moment_μB_per_formula_unit": 1.1, "dimensions_of_bonding": 3, "is_polar": false, "nearest_neighbours_Å": {"Ti–Co": 2.57, "Sc–Co": 2.74}, "neighbours": {"Sc": "8 Co at 2.74 Å, 4 Sc at 3.05 Å and 2 Ti at 3.10 Å", "Ti": "8 Co at 2.57 Å, 4 Ti at 3.05 Å and 2 Sc at 3.10 Å", "Co": "4 Ti at 2.57 Å, 4 Sc at 2.74 Å and 5 Co (1 at 2.82 and 4 at 3.05 Å)"}, "lowest_mixture_of_other_formulas": [{"formula": "ScTi2Co3", "space_group": "P4/mmm", "share_of_atoms": 0.6, "formation_energy_eV_per_atom": -0.393, "structure_is_from": "OQMD"}, {"formula": "Sc3TiCo4", "space_group": "P4/mmm", "share_of_atoms": 0.4, "formation_energy_eV_per_atom": -0.333, "structure_is_from": "Alexandria"}], "energy_above_that_mixture_meV_per_atom": -8}, "notes_on_the_results": {"notes": ["Learned potentials relaxed some other structures of this formula and put them higher, and DFT didn't calculate them, so one may still be lower. The nearest is in space group Fm-3m, and is estimated to lie about 40 meV per atom higher.", "The relaxed crystal is itself among the listed phases, one from OQMD."]}, "run_times": {"relaxation_and_ground_state": ["The learned potential PET-OMat, first guess at the structure, which DFT may not use (4 atoms): 6 s on 4 vCPUs (AMD EPYC).", "r²SCAN single point (4 atoms, 192 k-points, spin-polarised): 9 s on 4 vCPUs (Intel Xeon).", "r²SCAN relaxation (4 atoms, 648 k-points, spin-polarised, 6 steps): 15 s on 4 vCPUs (Intel Xeon).", "r²SCAN relaxation, 6 runs (spin-polarised): from 11 s (8 atoms, 350 k-points, 5 steps) to 58 s (8 atoms, 784 k-points, 4 steps) on 16 vCPUs, summing to 2.3 min.", "r²SCAN single point, 14 runs (light settings): from 6 s (4 atoms, 512 k-points) to 26 s (8 atoms, 256 k-points, spin-polarised) on 4 vCPUs (Intel Xeon), summing to 3.5 min.", "r²SCAN single point, 2 runs (8 atoms, spin-polarised): 23 s (1,936 k-points) and 26 s (784 k-points) on 16 vCPUs (Intel Xeon).", "r²SCAN single point with band energies (4 atoms, 3,872 k-points, bands at 325 k-points, spin-polarised): 7 s on 16 vCPUs (AMD EPYC).", "Together these used 68 vCPU-minutes."]}}